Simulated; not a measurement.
{"formula": "AcIF2", "space_group": "P-3m1", "property": "spin–orbit splittings at the band edges", "method": {"name": "r²SCAN with spin–orbit coupling", "program": "dft", "known_error": "In our tests on 11 semiconductors with no atom heavier than tellurium, r²SCAN's split-off energies were typically 5% under the measured ones (in Carrier and Wei, arXiv:cond-mat/0403409), while its gaps are usually too narrow, and its spin splittings have had only one test against measurement (Sakano et al., arXiv:1205.3005)."}, "notes": ["The bands, and so the gap, were made self-consistent with spin–orbit coupling, with no atom moved.", "The crystal has an inversion, which with time reversal keeps every level twofold, so no band's spins are split.", "The remaining notes are on the crystal's structure and ground state.", "The gap of a halide in r²SCAN+rVV10 is typically 25 to 35% too narrow, by our tests.", "With spin–orbit coupling a gap in r²SCAN+rVV10 is usually too narrow, so it needn't be nearer the real one than the gap without."], "values": {"r²SCAN_gap_without_the_coupling_eV": 4.86, "r²SCAN_gap_with_the_coupling_eV": 4.54, "valence_top_at": "A", "conduction_bottom_at": "M", "valence_spin_splitting_meV": 0, "valence_spin_splitting_coefficient_α_eV_Å": 0, "conduction_spin_splitting_meV": 0, "conduction_spin_splitting_coefficient_α_eV_Å": 0}, "structure": {"cell": {"a": 4.344, "c": 11.736}, "sites": [["Ac", "2d", "1/3", "2/3", 0.1545], ["I", "2d", "1/3", "2/3", 0.6469], ["F", "2c", 0, 0, 0.1358], ["F", "2d", "1/3", "2/3", 0.941]], "relaxed_in": "r²SCAN+rVV10", "starting_structure": "a guess, made by putting other elements into another crystal's structure, and relaxing or resizing it with learned potentials"}, "ground_state": {"method": "r²SCAN+rVV10", "program": "dft", "energy_above_hull_meV_per_atom": 0, "magnetic_order": "none"}, "notes_on_the_results": {"notes": ["Without the coupling, neither edge is a threefold level that lies clear of the other bands, so no split-off energy is given."]}, "run_times": {"this_property": ["r²SCAN single point, 2 runs (8 atoms): 7 s (54 k-points) and 28 s (243 k-points) on 4 vCPUs (Intel Xeon).", "r²SCAN single point with band energies, 2 runs (8 atoms, 54 k-points): 15 s (bands at 15 k-points) and 34 s (bands at 59 k-points) on 4 vCPUs (Intel Xeon).", "r²SCAN+SOC single point with band energies (8 atoms, 54 k-points, with a search for the band edges over many further k-points): 66 s on 16 vCPUs (AMD EPYC).", "Together these used 23 vCPU-minutes."]}}